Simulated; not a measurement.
{"formula": "Y2SiO5", "space_group": "C2/c", "property": "relaxed structure and ground state", "method": {"name": "revPBE+D3", "program": "dft", "in_general": "The crystal is relaxed with density functional theory in a plane-wave PAW code, using revPBE+D3, with spin. That is revPBE, a GGA functional, with the D3(BJ) correction for dispersion forces. DFT starts from a learned potential's guess (PET-MAD or PET-OMat) where that lies near the starting structure, and from the starting structure too where the guess goes far. A few collinear magnetic orders are tried wherever a moment survives, and the relaxation keeps the starting symmetry unless such an order lowers it. All this is at 0 K, for perfectly ordered crystals, without zero-point energy, spin–orbit coupling or a Hubbard U."}, "values": {"volume_Å3_per_atom": 13.41, "density_g_per_cm3": 4.42, "formation_energy_eV_per_atom": -3.357, "band_gap_eV": 5.15, "least_direct_gap_eV": 5.15, "magnetic_order": "none"}, "structure": {"cell": {"a": 14.432, "b": 6.743, "c": 10.415, "beta": 122.11}, "sites": [["Y", "8f", 0.0363, 0.2446, 0.4647], ["Y", "8f", 0.1413, 0.1254, 0.8349], ["Si", "8f", 0.1814, 0.4093, 0.3087], ["O", "8f", 0.0185, 0.0971, 0.8983], ["O", "8f", 0.0891, 0.4994, 0.142], ["O", "8f", 0.1189, 0.2106, 0.3205], ["O", "8f", 0.2029, 0.1455, 0.6743], ["O", "8f", 0.1991, 0.433, 0.94]], "relaxed_in": "revPBE+D3", "starting_structure": "a measured one from the Crystallography Open Database", "before_relaxation": {"space_group": "C2/c", "cell": {"a": 14.402, "b": 6.721, "c": 10.41, "beta": 122.2}, "sites": [["Y", "8f", 0.037, 0.243, 0.466], ["Y", "8f", 0.141, 0.122, 0.835], ["Si", "8f", 0.181, 0.407, 0.308], ["O", "8f", 0.015, 0.102, 0.897], ["O", "8f", 0.089, 0.498, 0.143], ["O", "8f", 0.118, 0.213, 0.318], ["O", "8f", 0.202, 0.157, 0.67], ["O", "8f", 0.203, 0.429, 0.94]]}}, "measured": ["Measured at an unlisted temperature: a = 14.402 Å, b = 6.721 Å, c = 10.410 Å and β = 122.20° (Kristallografiya 15, 926, 1970; COD 1542007). The relaxed volume is 0.7% larger. In the measured cell, the relaxed fractional coordinates put every atom within 0.09 Å of its measured place."], "notes_on_the_results": {"notes": ["Relaxed Y₂SiO₅: space group C2/c, 32 atoms in the primitive cell, 13.41 Å³ per atom, 4.42 g/cm³", "Neighbours: Y1 has 7 O at 2.20 to 2.61 Å [1 more O at 3.31 Å]. Y2 has 6 O at 2.20 to 2.30 Å [1 more O at 3.07 Å]. Si has 4 O (1 at 1.63, 2 at 1.64 and 1 at 1.66 Å) [SiO₄ tetrahedron, angles 102 to 114°]. O1 has 4 Y (2 at 2.20, 1 at 2.30 and 1 at 2.38 Å). O2, O4 and O5 have 1 Si at 1.63 to 1.64 Å and 2 Y at 2.28 to 2.34 Å. O3 has 1 Si at 1.66 Å and 3 Y (1 at 2.28, 1 at 2.37 and 1 at 2.61 Å). The shortest Y–Si distance is 3.11 Å and Y–Y 3.41 Å.", "Formation energy: −3.357 eV per atom, from hcp Y (space group P6_3/mmc), Si (space group Fd-3m) and O₂ molecules.", "Magnetism: no moments survive from a start with parallel spins.", "Band gap (revPBE+D3): 5.15 eV, direct, at Γ."]}, "run_times": {"this_calculation": ["The learned potential PET-MAD, first guess at the structure, which DFT may not use (32 atoms): 14 s on 4 vCPUs (Intel Xeon).", "revPBE+D3 single point (32 atoms, 30 k-points, spin-polarised): 49 s on 4 vCPUs (Intel Xeon).", "revPBE+D3 single point (32 atoms, 108 k-points): 6 s on 16 vCPUs (AMD EPYC).", "revPBE+D3 relaxation (32 atoms, 30 k-points, 7 steps): 33 s on 16 vCPUs (AMD EPYC).", "revPBE+D3 single point with band energies, 2 runs (32 atoms, 30 k-points): 7 s (bands at 21 k-points) and 31 s (bands at 65 k-points) on 16 vCPUs.", "s-dftd3, D3 dispersion energies at several volumes (32 atoms): 2 s on 4 vCPUs (AMD EPYC).", "Together these used 25 vCPU-minutes."]}}